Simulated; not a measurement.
{"formula": "C7H10O5", "space_group": "P1", "property": "band gap", "method": {"name": "HSE06, without phonons or spin–orbit coupling, but for the values that name the coupling", "program": "dft", "known_error": "In our tests on crystals of molecules or rare-gas atoms, HSE06's gap was 2 to 4.6 eV narrower than our G₀W₀'s and 3.8 narrower than one measured band gap, though 0.3 above one edge of absorption."}, "notes": ["Coordinates of k are in the reciprocal axes of the conventional cell."], "structure": {"cell": {"a": 5.027, "b": 5.33, "c": 7.27, "alpha": 95.55, "beta": 104.21, "gamma": 103.14}, "sites": [["C", "1a", 0, 0, 0], ["C", "1a", 0.0713, 0.1144, 0.4538], ["C", "1a", 0.1739, 0.887, 0.5253], ["C", "1a", 0.6679, 0.556, 0.8632], ["C", "1a", 0.83, 0.9802, 0.2674], ["C", "1a", 0.8884, 0.7138, 0.2175], ["C", "1a", 0.9296, 0.7074, 0.0173], ["H", "1a", 0.0397, 0.7821, 0.6057], ["H", "1a", 0.1064, 0.626, 1.0059], ["H", "1a", 0.2282, 0.0881, 0.0607], ["H", "1a", 0.2357, 0.4388, 0.3688], ["H", "1a", 0.395, 0.9429, 0.6122], ["H", "1a", 0.5511, 0.4011, 0.5945], ["H", "1a", 0.6211, 0.9638, 0.2912], ["H", "1a", 0.7223, 0.5482, 0.2286], ["H", "1a", 0.9362, 0.0412, 0.8538], ["H", "1a", 0.9966, 0.2202, 0.5588], ["O", "1a", 0.1545, 0.7204, 0.3518], ["O", "1a", 0.3005, 0.2852, 0.4087], ["O", "1a", 0.4266, 0.5114, 0.8781], ["O", "1a", 0.7309, 0.4823, 0.7022], ["O", "1a", 0.8406, 0.1122, 0.1077]], "relaxed_in": "r²SCAN+rVV10", "starting_structure": "a measured one from the Crystallography Open Database"}, "values": {"band_gap_eV": 6.63, "gap_type": "direct", "valence_top_at": "zone-boundary point k = (0, 0, 0.5)", "conduction_bottom_at": "zone-boundary point k = (0, 0, 0.5)", "least_direct_gap_eV": 6.63, "band_gap_with_spin_orbit_eV": 6.63}, "ground_state": {"method": "r²SCAN+rVV10", "program": "dft", "energy_above_hull_meV_per_atom": 228, "band_gap_eV": 5.31, "magnetic_order": "none"}, "notes_on_the_results": {"notes": ["Spin–orbit coupling doesn't change the gap in r²SCAN on this structure, and so is taken not to change HSE06's.", "The remaining notes are on the crystal's structure and ground state.", "Its volume ends 5% smaller than in the measured structure from which it began. The calculation leaves out thermal and zero-point expansion."]}, "run_times": {"this_property": ["HSE06 single point with band energies (22 atoms, 40 k-points, bands at 6 k-points): 23 s on 16 vCPUs (AMD EPYC).", "r²SCAN single point (22 atoms, 60 k-points): 10 s on 4 vCPUs (AMD EPYC).", "r²SCAN single point (22 atoms, 252 k-points): 16 s on 16 vCPUs (AMD EPYC).", "r²SCAN single point with band energies, 3 runs (22 atoms, 60 k-points): from 5 s (bands at 15 k-points) to 8 s (bands at 106 k-points) on 16 vCPUs (AMD EPYC), summing to 21 s.", "r²SCAN+SOC single point with band energies (22 atoms, 60 k-points, with a search for the band edges over many further k-points): 29 s on 16 vCPUs (AMD EPYC).", "Together these used 24 vCPU-minutes.", "Of these, the runs added for a study of the band edges with spin–orbit coupling (methods run: r²SCAN, r²SCAN+SOC) used 18 vCPU-minutes.", "A calculation may also rest on runs that weren't added for it."]}}